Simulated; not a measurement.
{"formula": "TaO2", "space_group": "P4_2/mnm", "property": "phonon-limited electrical resistivity", "method": {"name": "An attempt at harmonic phonons and their coupling to the electrons by linear response in r²SCAN, without spin–orbit coupling", "program": "dft", "known_error": "In our tests, several metals that have been made had an imaginary phonon in PBEsol, and of the 48 that didn't, three had one in r²SCAN."}, "notes": ["The remaining notes are on the crystal's structure and ground state.", "A real form can lie above another if it is made at high pressure or temperature. DFT can also misrank two forms, as r²SCAN puts rutile above anatase, and hcp Co above bcc."], "structure": {"cell": {"a": 4.964, "c": 2.852}, "sites": [["Ta", "2a", 0, 0, 0], ["O", "4f", 0.285, 0.285, 0]], "relaxed_in": "r²SCAN", "starting_structure": "a calculated one from the Materials Project"}, "values": {"resistivity_300K_microohm_cm": null}, "ground_state": {"method": "r²SCAN", "program": "dft", "energy_above_hull_meV_per_atom": 84, "magnetic_order": "none"}, "notes_on_the_results": {"notes": ["No value is given. In r²SCAN it has an imaginary harmonic phonon, of 9.0i meV at q = (0.5, 0, 0.5) in the reciprocal axes of the cell that is given. The crystal may distort, or be held by its atoms' own motion, or the functional may be wrong. Over the two modes of that frequency, O has 57% of the atoms' mean square displacement and Ta 43%. That displacement is 65% along c and 35% in the plane of a and b. Of the mean square motion between O and its nearest neighbours (Ta), 8% is along the bonds and the rest across them. The run stops at the first phonon past about 2.5i meV, so any that it hadn't reached may be more strongly imaginary. Spin–orbit coupling is left out, which may matter with Ta.", "The remaining notes are on the crystal's structure and ground state.", "Another structure of this formula, in space group I4_1/a, lies 45 meV per atom below the crystal."]}, "run_times": {"this_property": ["r²SCAN single point, 2 runs (6 atoms): 4 s (128 k-points) and 6 s (1,176 k-points) on 4 vCPUs (AMD EPYC).", "r²SCAN relaxation (6 atoms, 512 k-points, 4 steps): 9 s on 4 vCPUs (AMD EPYC).", "r²SCAN relaxation (6 atoms, 1,176 k-points, 4 steps): 6 s on 16 vCPUs (AMD EPYC).", "r²SCAN DFPT electron–phonon coupling with its ground state, Boltzmann resistivity and Eliashberg equations, stopped early after an imaginary phonon (6 atoms, 432 k-points, 16-point q-mesh): 5.9 min on 16 vCPUs (AMD EPYC).", "Together these used 97 vCPU-minutes."]}}